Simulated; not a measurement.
{"property": "XPS core-level shifts at a defect", "host": "zinc-blende GaSb", "formula": "GaSb", "space_group": "F-43m", "defect": "Zn on a site of Ga", "symbol": "Zn_Ga(-1)", "charge": -1, "series": ["Core-level shifts of the host's atoms around a guest on a site of Ga in zinc-blende GaSb"], "method": "Every value is calculated by DFT, and not measured, in the plane-wave PAW program VASP 6.6.1. The cell has 216 sites, on a lattice from r²SCAN in our DFT code, with one mean-value k-point, a cutoff of 410 eV, a finer grid for the density than usual and the PAW files Ga_GW, Sb_d_GW and Zn. The Ga that gets a hole has Ga_d_GW instead, whose d shell is in the valence, both with the hole and without, but not in the relaxation or the table of atoms. The start is the lowest state of this charge in an earlier search of many sites, shapes and spins, in r²SCAN and HSE06. Its relaxation is in the meta-GGA r²SCAN, as a closed shell. That state's bonds, charges and core levels are used to choose at most three atoms, within 5.5 Å of the defect. On that structure, r²SCAN, the screened hybrid HSE06 and the GGA PBEsol give each one's binding energy as the difference of two total energies (ΔSCF), without and with a whole core hole. Its electron leaves the cell, the valence electrons relax, and the atoms and the other core electrons are held. The hole has no spin, and there is no spin–orbit coupling. Such an energy holds a constant of the PAW file, so only its shift is given, from a reference in the same supercell. Our own code aligns each cell with the perfect one by its far atoms' core levels, and takes out the potential of a charged defect's images, as Kumagai and Oba's point charges (Phys. Rev. B 89, 195205) in the crystal's calculated static permittivity. Bader charges are from critic2, with the smooth valence density summed in the whole density's basins, so they can differ from all-electron ones. The warm-ups start from neutral atoms' density, which in a charged cell draws a harmless warning from VASP's mixer (BRMIX).", "definitions": "A positive shift is to a higher binding energy. It's that between two peaks of one sample, with one Fermi level, in the limit of few defects. A defect that moves the Fermi level also moves all the peaks together, which isn't counted. A charged defect's own potential is counted, with no screening by free carriers or by a nearby defect of the other sign. The initial-state part is from the Kohn–Sham core level in the ground state, and the screening part is the rest, which is negative where the electrons screen the hole better than at the reference. The final state is the one that an SCF with a closed shell reached, and there are no satellites, widths or intensities. Few atoms lie beside a dilute defect, so a shift doesn't show that its peak could be seen. A small v is a vacancy.", "lab_check": "This method missed its lab check, whose mark was a mean miss of 25%. On 36 shifts of a host's atom with one or two known bonds changed, r²SCAN's mean miss was 0.63 eV, or 56% of the measured shifts' mean size (59% in HSE06 and 52% in PBEsol). Of the 34 that were measured at 0.3 eV or more, it gave 33 the right sign and 1 almost no shift, but it gave the smaller shift of Si–H in silicon the wrong sign. All are lines of O, C, Si, Ge or As, so no metal's line was checked, and none was measured at a lone defect in a bulk crystal. They are of the same bond at a surface, at an interface or in a film, where its strain, screening and charge differ. Our shift was too large in 13 of the 14 where our defect was charged (mostly O–H), and too small in 15 of the 22 where it was neutral. On 6 shifts between two forms of a guest, mostly in heavily doped or implanted samples, r²SCAN's mean miss was 2.55 eV (89%), with every sign right. Most of that miss is from two shifts in SiO₂ between forms of opposite charge, which it made about 2.5 times too large.", "known_error": "In our tests in r²SCAN, a cell about twice as large moved 35 shifts at 16 charged defects by a mean 0.02 eV (1.5% of their mean size) and at most 0.08, and 12 shifts at 6 neutral ones by a mean 0.04 eV (6%) and at most 0.15, at a deep defect in silicon. A cutoff of 600 eV with harder PAW files for the light elements moved 20 shifts by a mean 0.01 eV (0.7%). Like atoms' core levels in the perfect cells differ by up to 0.04 eV, and mostly by under 0.01, so a shift of under 0.1 eV means little. Searching 61 defects again, with three times the random moves, found a lower state at 7 of their 183 stable charges (4%).", "notes": ["Zn's own line isn't given, as this defect is the reference for Zn's other forms in this crystal.", "With one k-point, atoms that should be alike beside a deep defect in silicon can differ in their places and shifts, and the most shifted of them is the one given. This host's narrow gap probably gives it the same error."], "lines": [{"line": "Sb 3d", "atom": "Sb4", "which": "the Sb whose bonds the defect changes most, or one of several such, which is on or near a site of its own, 2.6 Å from the nearest part of the defect", "neighbours_in_r²SCAN": "1 Zn at 2.62 Å and 3 Ga at 2.63 to 2.64 Å", "Bader_charge_in_r²SCAN_e": -0.33, "against": "the line of Sb in the perfect crystal", "shift_eV": {"r²SCAN": -0.42, "PBEsol": -0.39}, "no_value": {"HSE06": "A run crashed, or passed its limit of time or memory."}, "agreement_between_methods": "The two methods agree on the sign. They span 0.03 eV, or 7% of their mean size.", "parts_in_r²SCAN_eV": {"initial_state": -0.44, "screening": 0.02}, "alignment_and_images_included_in_r²SCAN_eV": -0.15, "reference_sites_in_r²SCAN": [{"neighbours": "4 Ga at 2.65 to 2.66 Å", "Bader_charge_e": -0.31}]}, {"line": "Ga 2p", "atom": "Ga16", "which": "of the Ga at and around the defect, the one with the largest initial-state shift, which is on or near a site of its own, 4.3 Å from the nearest part of the defect", "neighbours_in_r²SCAN": "4 Sb at 2.64 to 2.66 Å", "Bader_charge_in_r²SCAN_e": 0.31, "against": "the line of Ga in the perfect crystal", "shift_eV": {"r²SCAN": -0.22, "PBEsol": -0.21}, "no_value": {"HSE06": "A run crashed, or passed its limit of time or memory."}, "agreement_between_methods": "The two methods agree on the sign. They span 0.01 eV, or 5% of their mean size.", "parts_in_r²SCAN_eV": {"initial_state": -0.23, "screening": 0.01}, "alignment_and_images_included_in_r²SCAN_eV": -0.15, "reference_sites_in_r²SCAN": [{"neighbours": "4 Sb at 2.65 Å", "Bader_charge_e": 0.31}]}], "structure_in_r²SCAN": {"shape": "One Zn lies on a 4-fold site of Ga, with 4 Sb at 2.62 Å.", "largest_force_eV_per_Å": 0.03, "triplet_above_the_closed_shell_at_this_structure_and_k_point_eV": 0.85, "nearest_and_most_shifted_atoms": {"columns": "atom, x, y and z (Å from the defect's middle), Bader charge (e), and initial-state shift (eV; Ga 2p and Sb 3d) from its own site in the perfect crystal, or for one of the defect's own atoms from its reference. The initial-state shifts of Ga are rough here, with the d shell frozen, which has moved them by up to 0.6 eV, or more than their size", "rows": ["Zn1 0.000 0.000 0.000 +0.30 –", "Sb2 1.510 1.521 1.509 -0.33 -0.44", "Sb3 -1.521 -1.510 1.509 -0.33 -0.44", "Sb4 1.510 -1.510 -1.521 -0.33 -0.44", "Sb5 -1.515 1.515 -1.516 -0.33 -0.44", "Ga6 -0.035 -3.051 3.050 +0.31 -0.23", "Ga7 3.052 0.035 3.050 +0.31 -0.23", "Ga8 3.051 -3.051 -0.036 +0.31 -0.23", "Ga9 -3.059 -0.028 3.052 +0.31 -0.23", "Ga10 0.028 3.059 3.052 +0.31 -0.23", "Ga11 3.053 3.059 0.027 +0.31 -0.23", "Ga12 3.053 -0.028 -3.059 +0.31 -0.23", "Ga13 -3.059 -3.053 0.027 +0.31 -0.23", "Ga14 0.028 -3.053 -3.059 +0.31 -0.23", "Ga15 -3.056 3.056 -0.033 +0.31 -0.23", "Ga16 -0.032 3.056 -3.056 +0.31 -0.23"]}, "primitive_cell_Å": ["3.0663 -3.0663 0.0000", "-3.0662 0.0000 -3.0659", "3.0663 3.0663 0.0000"], "supercell_matrix": [[3, 6, 3], [3, 0, 3], [3, 0, -3]], "nearest_image_Å": 18.4}, "run_times": ["r²SCAN relaxation in VASP, with core levels and a triplet's single point (216 atoms): 8,690 s on 16 vCPUs (Intel Xeon).", "r²SCAN relaxation of the perfect cell in VASP, with core levels (216 atoms): 5,455 s on 16 vCPUs (Intel Xeon).", "r²SCAN single point in VASP, and its Bader charges in critic2, 2 runs (216 atoms): 4,101 to 4,642 s each on 16 vCPUs (AMD EPYC, Intel Xeon).", "r²SCAN single points without a core hole and with each, in VASP, from a semilocal warm-up, 4 runs (216 atoms): 3,869 to 5,937 s each on 16 vCPUs (AMD EPYC, Intel Xeon).", "HSE06 single point without a core hole, in VASP, from a semilocal warm-up, 3 runs (216 atoms): 12,891 to 17,369 s each on 16 vCPUs (AMD EPYC, Intel Xeon).", "HSE06 single point in VASP, with no result as it passed its time limit, 2 runs: 25,204 s each on 16 vCPUs (AMD EPYC).", "HSE06 single point with a core hole, in VASP, from a semilocal warm-up, 3 runs (216 atoms): 15,067 to 19,507 s each on 16 vCPUs (Intel Xeon).", "PBEsol single points without a core hole and with each, in VASP, from a semilocal warm-up, 4 runs (216 atoms): 2,411 to 4,369 s each on 16 vCPUs (AMD EPYC).", "PBEsol single point without a core hole, in VASP, from a semilocal warm-up (216 atoms): 2,911 s on 16 vCPUs (AMD EPYC)."]}